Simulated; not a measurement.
{"fragment": "CH3", "formula": "CH3", "covered_by": "Al*, 24 in the cell, or 17.5 a nm²", "face": "γ-TiAl(110)", "about": "Part of a network of reactions for the thermal atomic layer deposition of TiAl on itself. The slab was cut from the crystal at rev-vdW-DF2's lattice (a = 2.808, c = 4.064 Å), and is 8.4 Å thick, with its lowest 57% of atoms held and Al outermost. Its indices are those of the usual four-atom cell, whose a is √2 times that one. In rev-vdW-DF2 it had the lowest surface energy, by only 1 to 3%, of 8 endings of 5 low-index faces that aren't polar, each in its smallest cell, at chemical potentials midway between those of the film's equilibria with its two neighbouring solids. In rev-vdW-DF2's tests of this slab with Cl, CO and an adatom, a finer k-mesh than the energies' moved an energy of adsorption by up to 0.02 eV (1.3%), a wider cell (where the site was the same) by 0.02 eV (1.4%), and more held layers by 0.09 eV (6.0%), where the percentages are of those energies' mean size. The film is taken to be this form of the crystal, though it may grow in another, or be amorphous. The clean slab has no moment in rev-vdW-DF2, but r²SCAN+rVV10 has a magnetic state that is 5 meV an atom lower, which isn't used.", "method": "Plane-wave PAW DFT in our DFT code. rev-vdW-DF2 made the structures and vibrations, from starts that learned potentials proposed, and r²SCAN+rVV10, optB88-vdW and RPBE are single points on those structures. optB88-vdW is close kin to rev-vdW-DF2, so their agreement shows little. RPBE has no dispersion, so it binds large fragments too weakly, to the slab and to each other. A star marks what is adsorbed. Energies are electronic, with no zero-point energy unless they say so. PET-MAD ran with D3 dispersion. The slab is Al48Ti36, with its lowest 48 atoms held, in a cell of 1.37 nm² by 27.5 Å, with a dipole correction. Its k-mesh is 2×2 shifted for structures and 3×3 for energies, which are extrapolated from a Gaussian smearing of 0.2 eV. Each energy had a search for lower electronic states. rev-vdW-DF2's also tested for a magnet, and the other methods have spin only where it found one. In a bond or a structure the slab's atoms are marked (s) and the layer's (l), and z is from the slab's highest atom under the layer alone. Atoms count as bonded within 1.22 times the sum of their covalent radii plus 0.1 Å, and hollows of different stacking aren't told apart. Wavenumbers are with the slab held still, so by the reduced mass the stretch of a bond to one of its atoms is too low, by up to about half where that atom is much the lighter. The layer is held still too, so the stretch of a heavy atom's bond to one of its light atoms can be several times too low. The layer serves as the surface. Its atoms stay near their places in the lowest arrangement found in which all touch the slab, and none of the slab's moves by over about 1.8 Å. Each energy is taken against that layer alone. Whatever the equation names is added to the whole layer. Whether such a layer would form, or last at a process's temperature, isn't tested here.", "the_layer_alone_in_rev-vdW-DF2": {"copies_by_their_bonds": {"Al to 4 Al and 1 Ti": 12, "Al to 1 Al": 12}, "contacts_of_bonding_length_between_copies": {"Al–Al": 72}}, "known_errors": ["Against 9 binding energies of H, O and small molecules on Ru, Rh and Ir, derived from measurements, the mean absolute error was 0.33 eV (29% of the mean size) in rev-vdW-DF2, 0.49 (43%) in r²SCAN+rVV10, 0.33 (29%) in optB88-vdW and 0.29 (25%) in RPBE. In rev-vdW-DF2, all of them were too strong. RPBE's error is mostly that of NH₃ and two alkanes, which it binds too weakly or not at all. In rev-vdW-DF2, 7 differences between them of over 0.2 eV (0.61 on average) were 25% off, and 100% had the right sign. So rev-vdW-DF2 missed our pass mark (0.2 eV and 25%, with differences under 50% off and 85% right in sign). Trends between faces are barely tested. No measured case had a halogen, a precursor or a large ligand, or was on Mo or a compound.", "That check is of clean faces. Among spectators only two values were checked, water's binding among O on Ru and CO's barrier to burning among O on Rh (with 0.44 of a layer, against the measured 0.5), and the mean absolute error was 0.18 eV (20% of the mean size) in rev-vdW-DF2, 0.33 (37%) in r²SCAN+rVV10, 0.18 (21%) in optB88-vdW and 0.27 (30%) in RPBE. These are too few for a pass.", "A lower arrangement may exist. A fragment that is no step's reactant has seldom had such a start.", "Of 161 random states and tops on covered faces, a search twice as long from another seed found one lower by over 0.1 eV for 29 (18%), by 1.12 eV at most, and only a higher one for 25. It found one for 1 of the 2 that had none.", "In 14 random cases with no spin in the narrower cells, VASP's r²SCAN+rVV10 gave the saddles' heights over their two ends within 0.008 eV of this program's on average (1.0% of their mean size), and 0.04 eV at worst."], "search": "The learned potential PET-MAD relaxed 32 starts, and then 16 changes to the lowest. Another learned potential relaxed the lowest again, with more starts. DFT relaxed 3 of the proposed structures.", "reaction": "CH3(g) → CH3*", "its_energy_eV": {"covered": {"rev-vdW-DF2": -2.17, "r²SCAN+rVV10": -2.04, "optB88-vdW": -2.17, "RPBE": -1.81, "range": "0.36 eV, 18% of their mean size (0.13 eV without RPBE)", "signs": "agree"}, "clean": {"rev-vdW-DF2": -1.87, "r²SCAN+rVV10": -1.69, "optB88-vdW": -1.89, "RPBE": -1.57}}, "rise_from_the_clean_face_eV": {"rev-vdW-DF2": -0.3, "r²SCAN+rVV10": -0.35, "optB88-vdW": -0.29, "RPBE": -0.24, "range": "0.11 eV, 37% of their mean size (0.06 eV without RPBE)", "signs": "agree"}, "in_rev-vdW-DF2": {"bonded": "C to 1 Al", "bonded_on_the_clean_face": "C to 1 Al", "bonds_to_the_slab_Å": {"C1–Al(l)": [2.0]}, "own_bonds_Å": {"C1–H2": 1.1, "C1–H3": 1.1, "C1–H4": 1.1}, "bader_charge_e": -0.7, "bader_charges_e": {"C1": -0.7, "H2": 0.0, "H3": -0.0, "H4": -0.0}, "work_function_eV": {"the_layer_alone": 4.44, "with_it": 4.44}, "structure_Å": "C1 0.00 0.00 5.02; H2 0.94 0.45 5.37; H3 -0.83 0.64 5.37; H4 -0.11 -0.99 5.49; Al(l) 0.00 -0.10 3.03"}, "run_times": ["a search for a fragment's layers with the learned potential PET-MAD (114 atoms): 3,559 s on 16 vCPUs (AMD EPYC).", "anneals by molecular dynamics, and relaxations with a learned potential, and not DFT (108 atoms): 106 s on one shared H100.", "relaxations with a learned potential, and not DFT, 2 runs (108 to 112 atoms): 1 to 8 s each on one shared H100.", "rev-vdW-DF2 relaxation of a slab in our DFT code, 4 runs (108 to 112 atoms): 40 to 334 s each on 16 vCPUs (AMD EPYC, Intel Xeon).", "rev-vdW-DF2 single point on a slab in our DFT code, with a search for lower electronic states, 4 runs (108 to 112 atoms): 56 to 735 s each on 16 vCPUs (AMD EPYC, Intel Xeon).", "a search for a fragment's poses with the learned potential PET-MAD (112 atoms): 154 s on 16 vCPUs (Intel Xeon).", "r²SCAN+rVV10 single point on a slab in our DFT code, with a search for lower electronic states, 2 runs (108 to 112 atoms): 217 to 405 s each on 16 vCPUs (AMD EPYC, Intel Xeon).", "optB88-vdW single point on a slab in our DFT code, with a search for lower electronic states, 2 runs (108 to 112 atoms): 52 to 91 s each on 16 vCPUs (AMD EPYC, Intel Xeon).", "RPBE single point on a slab in our DFT code, with a search for lower electronic states, 2 runs (108 to 112 atoms): 61 to 77 s each on 16 vCPUs (AMD EPYC, Intel Xeon).", "rev-vdW-DF2 force constants of an adsorbate by finite differences in our DFT code (112 atoms): 408 s on 16 vCPUs (AMD EPYC)."]}